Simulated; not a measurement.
{"formula": "Ag5SbS4", "space_group": "Cmc2_1", "property": "point defect", "of": {"defect": "Ag on Sb's site"}, "method": {"name": "r²SCAN supercell at one k-point, searched from several starting structures in PBEsol, corrected for its size, and set against HSE06's band edges", "program": "VASP 6.6.1, with our DFT code for the band edges and the permittivity, and pydefect 0.10.1 for the correction"}, "notes": ["The band edges are HSE06's, by our DFT code, 1.6 eV apart. Aligned by the mean electrostatic potential, HSE06's valence-band top lies 0.45 eV below r²SCAN's, and its conduction-band bottom 0.11 eV above r²SCAN's, whose gap is 1.00 eV with the supercell's settings. These values leave out spin–orbit coupling, which narrows the ground state's gap by 0.03 eV. Unless it is said below, a deep level stays put while those edges move, so its depth changes by that edge's shift.", "Each charge's spin was chosen at a k-point that splits degenerate levels, and in PBEsol unless another came close there, so a higher one may be the true one. Only the nearest neighbours are listed, so longer bonds may be left out.", "The remaining notes are on the crystal's structure and ground state.", "r²SCAN puts Cu's and Ag's filled d levels too high, so such a compound's gap is typically 0.6 to 1.1 eV too narrow, and can close."], "caution": "Some of these results are doubtful; see the notes after them.", "structure": {"cell": {"a": 7.79, "b": 12.387, "c": 8.811}, "sites": [["Ag", "4a", 0, 0.1426, 0], ["Ag", "8b", 0.1927, 0.0592, 0.3485], ["Ag", "8b", 0.1845, 0.3776, 0.161], ["Sb", "4a", 0, 0.3267, 0.5645], ["S", "4a", 0, 0.0254, 0.6522], ["S", "4a", 0, 0.4843, 0.9713], ["S", "8b", 0.2318, 0.2659, 0.3974]], "relaxed_in": "r²SCAN", "starting_structure": "a measured one from the Crystallography Open Database"}, "values": {"stable_charges": null, "transition_levels": null, "formation_energy_with_fermi_level_at_valence_band_top_eV": null, "formation_energy_with_fermi_level_in_mid_gap_eV": null}, "ground_state": {"method": "r²SCAN", "program": "our DFT code", "energy_above_hull_meV_per_atom": 8, "magnetic_order": "none"}, "notes_on_the_results": {"notes": ["Charges from 0 to −4 were calculated, in a supercell of 60 atoms whose images lie 11.5 Å apart. There, at one mean-value k-point, away from Γ, VASP relaxed 14 defect structures with PBEsol, and then, with r²SCAN, the best at each charge that the defect held. A relaxation stops, often at its first step in the second functional, once it is predicted to gain under 4 meV more in the first or 8 meV in the second, and that gain is counted. One that runs out of steps may have up to 50 meV left. The size correction (after Kumagai and Oba) uses a static permittivity taken as 15.2 to 19.0 by axis. In our DFT code's perturbation theory with r²SCAN a polar vibration is too near zero in frequency to fix the permittivity, and that vibration is taken as real and very soft.", "The defect's levels aren't settled, since at a charge of 0, −2 and −4 the whole cell rearranged. Started from the same rearrangement, the perfect supercell gains nothing that matters in PBEsol, so the rearrangement is the defect's own, and reaches too far for this cell.", "The study goes on without counting those runs of the defect, so none of the numbers below is settled. That leaves no calculated state at a charge of −2 and −4, though one there may be stable. It may lie far lower, so any formation energy below may be far too high, and any charge beyond those that were calculated is a guess. As the Fermi level rises through the gap, the defect's charge goes from 0 to −1. (0/−1) lies 0.18 eV above the valence-band top and 1.38 eV below the conduction-band bottom. At a charge of 0 and −1 the hole has a wide orbital made of the band's own states, so that hole's energy is counted from the valence-band top, and moves with it from r²SCAN to HSE06.", "At a charge of −1, with one unpaired electron and 36% of the atoms' spin on five S and two Ag, it has 3 S at 2.40 to 2.69 Å, where Sb had 3 S at 2.45 to 2.48 Å, and lies 1.2 Å off the site. At a charge of 0, it has 3 S at 2.42 to 2.53 Å, where Sb had 3 S at 2.45 to 2.48 Å, and lies 0.9 Å off the site.", "Formation energy, not settled: 1.42 eV with the Fermi level in mid-gap (2.01 eV at the valence-band top and 0.64 eV at the conduction-band bottom), under the conditions of growth that favour the defect most, with chemical potentials, counted from the elements at 0 K, of −0.17 eV for Ag and −0.91 eV for Sb, in equilibrium with solid Ag₂S from the Materials Project, solid Ag₃SbS₃ from the Materials Project and solid AgS₂ (structure by analogy). Under the conditions that favour it least, it costs 0.34 eV more. These energies put the crystal 8 meV per atom above its competing phases of other formulas, which is within the functional's error, so it is taken as level with them, which narrows the chemical potentials' range or fixes them.", "At a charge of 0 the defect can capture an electron from the conduction-band bottom, which frees 1.38 eV. Its luminescence isn't settled, since its levels aren't, so these numbers are only for information. The atoms then move, by 6.3 amu^½ Å in mass-weighted distance, and give 0.12 eV to phonons, so the emission peaks at 1.25 eV. Of that relaxation, 0.08 eV is the correction for the cell's size, mostly for the ions' polarisation beyond it. The motion and its forces are only those within the cell. They relax too little within the cell for the phonons' energy to be told from noise, but by a classical estimate the band is 0.19 eV wide at half its height at 300 K. As it came, that energy is 19 meV, for a Huang–Rhys factor of 6.2, which is only for information. The two states' parabolas cross 3.3 eV up, which is the classical barrier to capture without light. Any error in HSE06's gap passes into these energies.", "At a charge of 0, −2 and −4 at least one starting structure didn't settle, or rearranged the whole cell, and is left out. Where Ag has a partly filled d or f shell, its levels are less sure, since r²SCAN misplaces such a shell. No run was made at a positive charge, since the search stops where PBEsol shows no level of the defect's own for more holes, so such a state isn't ruled out.", "These further numbers aren't settled. States at a charge of 0, −2 and −4 aren't counted, since the whole cell rearranged. If they are counted, then by r²SCAN's own states, at 0, −1, −2 and −4, (0/−2) lies 0.55 eV above the valence-band top, and the uncounted state at a charge of −4 misses being stable by 0.20 eV. The formation energy in mid-gap is then 0.91 eV, under the conditions of growth that favour the defect most."], "on_the_method": {"known_error": "This sort of defect wasn't checked systematically, but donors' levels deeper than 0.1 eV were 0.4 eV from measured ones on average, and anion vacancies' 0.6 eV; formation energies were 0.5 eV off for Schottky and Frenkel pairs, nearly all in halides, and a like calculation of neutral oxygen vacancies was 0.8 eV off."}}, "run_times": {"this_property": ["Our DFT code, r²SCAN single point (20 atoms, 36 k-points): 21 s on 4 vCPUs (AMD EPYC).", "Our DFT code, HSE06 single point with band energies (20 atoms, 45 k-points, bands at 1 k-point): 5.5 min on 16 vCPUs (AMD EPYC).", "Our DFT code, r²SCAN single point with band energies (20 atoms, 48 k-points, bands at 4 k-points): 32 s on 4 vCPUs (AMD EPYC).", "Our DFT code, r²SCAN DFPT Γ-point phonons, permittivity and Born charges with their ground state (20 atoms, 60 k-points, further k-points of its own for the field's response): 5.0 min on 16 vCPUs (AMD EPYC).", "Our DFT code, r²SCAN DFPT Γ-point phonons with their ground state (20 atoms, 240 k-points): 7.7 min on 16 vCPUs (AMD EPYC).", "pydefect, finite-size charge corrections, 15 runs: 2 s each on 4 vCPUs, summing to 30 s.", "Its runs, timed or not, include those on the perfect crystal, and any on an element, but not those behind its hull of competing phases."]}}